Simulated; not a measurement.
{"formula": "SrCaPdZn", "space_group": "R3m", "property": "optical response and colour of a metal", "method": {"name": "r²SCAN+rVV10", "program": "dft", "known_error": "In our tests on 21 metals, its reflectance near 633 nm missed the measured one by 4 percentage points in the median, but by 19 to 28 in copper, TiN and AuAl₂, and in an earlier test by 38 in VN."}, "notes": ["The spectrum is that of independent particles, without local fields or spin–orbit coupling. The free electrons' damping isn't calculated, but taken as 0.1 eV. The transitions between bands are smeared by 0.1 eV, and their lifetimes, which would smooth peaks and dips, are left out.", "A reflectance is a flat surface's at normal incidence, and the colour is that of its mirror reflection in daylight. They and ε are means over polarisations. The film is free-standing and has that mean ε, and the sunlight is AM1.5G. The sphere is far smaller than the wavelength, and a value for a range is a mean over photon energy.", "Local fields would change ε most for light polarised perpendicular to its layers.", "The lowest plasmon is taken as the first energy at which ε₁ rises through zero with an ε₂ under 2, or under 5 if that zero is sharp. The strongest peak of energy loss can lie far higher."], "values": {"unscreened_plasma_energy_of_free_electrons_eV": 4.34, "least_unscreened_plasma_energy_over_polarisations_eV": 4.07, "polarisation_of_plasmon_and_onset": "none, as they are those of the mean ε", "lowest_plasmon_eV": 6.76, "interband_onset_eV": null, "reflectance_percent": {"450 nm": 52, "550 nm": 63, "633 nm": 70, "650 nm": 70}, "permittivity_at_633_nm": {"ε1": -9.7, "ε2": 6.1}, "interband_ε2": {"0.5 eV": 65, "0.75 eV": 39, "1 eV": 16, "1.25 eV": 12, "1.5 eV": 15, "2 eV": 5.3, "3 eV": 3.1, "5 eV": 2.5}, "plasmonic_quality_−ε1/ε2_at_633_nm": 1.6, "colour_CIELAB": {"L*": 84, "a*": -2, "b*": 11, "C*": 12}, "sunlight_absorbed_by_an_opaque_piece_percent": 32, "daylight_through_a_10_nm_film_percent": 55, "width_of_hyperbolic_range_eV": 0.0, "absorption_of_a_small_sphere_in_water_um2_per_um3": {"400 to 700 nm": 50, "700 to 1350 nm": 7.6}, "mean_interband_ε2_from_800_to_2500_nm": 26}, "structure": {"cell": {"a": 4.348, "c": 22.317}, "sites": [["Sr", "3a", 0, 0, 0], ["Ca", "3a", 0, 0, 0.1748], ["Pd", "3a", 0, 0, 0.4265], ["Zn", "3a", 0, 0, 0.7606]], "relaxed_in": "r²SCAN+rVV10", "starting_structure": "a calculated one from the Alexandria database"}, "ground_state": {"method": "r²SCAN+rVV10", "program": "dft", "energy_above_hull_meV_per_atom": 32, "magnetic_order": "none"}, "notes_on_the_results": {"notes": ["The free electrons' plasma energy is 4.34 eV (4.5 across c and 4.1 along c). The mean ε₁ first rises through zero at 5.50 eV, but with an ε₂ of 2.1 that is too damped to count as a plasmon. With such a loss a zero counts only if its width is under a fifth of its energy, and this one's width is 3.10 eV. The lowest zero that is sharp, or has little loss, is the plasmon at 6.76 eV. By axis, the lowest plasmons are: 6.86 eV across c and 6.61 eV (a zero at 2.95 eV is too damped) along c.", "Up to 8 eV, the mean ε₂ of the transitions between bands has a local peak of 4.5 at 3.7 eV. It is already over 1 at 0.3 eV, the lowest energy that is looked at, so no onset is given. A clear window, in which it stays under 1 just above the plasmon, is looked for only where the plasmon lies under 5 eV.", "At 633 nm, by axis, ε is −13 + 7.0i across c and −3.5 + 4.3i along c. Depending on the polarisation, it reflects 78% across c and 53% along c, a contrast of 25 points.", "Between 0.5 and 5 eV, a small sphere of it in water absorbs with its most prominent peak at 4.72 eV, where its cross-section for each volume is 104 μm² per μm³ and ε is −1.6 + 2.7i for the polarisation that absorbs most. The sphere's plasmon needs ε₁ near −3.5 and a small ε₂.", "From 4.69 eV to 5.94 eV, ε₁ is negative for one polarisation and positive for another, and that is the widest of several such stretches. But to count as hyperbolic it has to be larger in size than ε₂ in both, and no such range is 0.05 eV wide. Within that stretch it comes nearest at 5.39 eV, where ε is −0.65 + 1.9i across c and 0.82 + 2.4i along c."]}, "run_times": {"this_property": ["r²SCAN+rVV10 single point with independent-particle optics (4 atoms, 500 k-points, 75 bands, k·p interpolation between the k-points): 39 s on 4 vCPUs (AMD EPYC)."]}}